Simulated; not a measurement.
{"formula": "MnTiS4", "space_group": "P2/m", "property": "one free layer's structure and bands, and the energy to peel it off the crystal", "method": {"name": "r²SCAN+rVV10, with HSE06 for the gap that is marked so", "program": "dft", "known_error": "Layers with moments or a Hubbard U are all but untested against measurement, and in our tests of r²SCAN+rVV10 on others its exfoliation energies lay within the wide scatter of measurements for three crystals and 35% under the one measurement for a fourth, the gaps of 11 monolayers were on average a fifth narrower than tunnelling spectra give on a substrate (which itself narrows them), and the ionisation energies of three dichalcogenides were within 0.15 eV of the usual values on a substrate, so that with the narrow gaps their affinities came out 0.4 to 0.6 eV too large, while wide-gap BN's ionisation energy was 1.5 eV too small. Those tests were all without HSE06."}, "notes": ["The gap is called direct or indirect in the zone of the layer's magnetic cell.", "X lies along the layer's a, and Y along its b.", "The layer's values leave out spin–orbit coupling.", "The free layer keeps the order of spins that it has within the crystal, and no other was tried.", "The shortest contact between the crystal's layers is S–S.", "The layer was relaxed with about 14 Å of vacuum between its images, keeping its symmetry, and wasn't tested for distortions or unstable vibrations. Its cell is converged to about 0.3% by its stress, with any steps made between relaxations in fixed cells.", "The space group and the ground state are the bulk crystal's, as are the sizes of the errors in the later notes, though their warnings about the method hold for the layer too.", "The remaining notes are on the crystal's structure and ground state.", "r²SCAN+rVV10 can choose the wrong magnetic order, or give one to a crystal that really has none."], "caution": "Some of these results are doubtful; see the notes after them.", "structure": {"free_layer": {"layer_group_in_its_standard_setting": "p2/m11", "cell": {"a": 3.379, "b": 11.597, "gamma": 90.0}, "columns": ["element", "x", "y", "height_Å", "moment_within_its_sphere_μB"], "atoms": [["Mn", 0.0, 0.0, 0.0, -2.93], ["Mn", 0.0, 0.5, 0.0, 2.93], ["Ti", 0.5, 0.25, 0.0, 0.0], ["Ti", 0.5, 0.75, 0.0, 0.0], ["S", 0.0, 0.1631, -1.396, 0.02], ["S", 0.0, 0.6631, -1.396, -0.02], ["S", 0.5, 0.4221, -1.358, -0.06], ["S", 0.5, 0.9221, -1.358, 0.06], ["S", 0.5, 0.0779, 1.358, 0.06], ["S", 0.5, 0.5779, 1.358, -0.06], ["S", 0.0, 0.3369, 1.396, -0.02], ["S", 0.0, 0.8369, 1.396, 0.02]], "relaxed_in": "r²SCAN+rVV10"}, "bulk_crystal": {"cell": {"a": 5.798, "b": 3.379, "c": 5.728, "beta": 90.51}, "sites": [["Mn", "1a", 0, 0, 0], ["Ti", "1e", 0.5, 0.5, 0], ["S", "2m", 0.3246, 0, 0.7556], ["S", "2n", 0.1581, 0.5, 0.2361]], "relaxed_in": "r²SCAN+rVV10", "starting_structure": "a calculated one from the Alexandria database"}}, "values": {"exfoliation_energy_meV_per_Å2": 20.6, "exfoliation_energy_meV_per_atom": 67, "layer_band_gap_eV": 0.27, "layer_gap_is_direct": null, "layer_least_direct_gap_eV": 0.37, "layer_least_direct_gap_at": "Γ", "layer_band_gap_hse06_eV": 0.65, "layer_ionisation_energy_eV": 5.94, "layer_electron_affinity_eV": 5.66, "layer_magnetic_order": "antiferromagnetic", "layer_thickness_between_outermost_nuclei_Å": 2.79, "layer_strain_when_freed_percent": 0.0, "layer_spacing_in_the_crystal_Å": 5.73, "shortest_contact_between_layers_Å": 3.55}, "ground_state": {"method": "r²SCAN+rVV10", "program": "dft", "energy_above_hull_meV_per_atom": 26, "magnetic_order": "antiferromagnetic"}, "notes_on_the_results": {"notes": ["The layer's gap comes out indirect, with its valence top at Γ and its conduction bottom at X, but by under 0.1 eV, too little for the method to settle.", "In HSE06, by the DFT code, at the same positions and without spin–orbit coupling, the layer's gap is 0.65 eV. The crystal's gap in HSE06 is 0.53 eV.", "The cell given is the layer's magnetic one, with 2 times the area of its chemical cell.", "The remaining notes are on the crystal's structure and ground state.", "Calculated moments can open a gap as narrow as this crystal's in one that is really a metal, as r²SCAN's do in TaSe₂, though a real gap may also be wider."]}, "run_times": {"this_property": ["r²SCAN+rVV10 single point, 11 runs (12 atoms, spin-polarised): from 9 s to 17 s (both of those: 189 k-points) on 16 vCPUs (AMD EPYC), summing to 2.4 min.", "r²SCAN+rVV10 relaxation in a fixed cell, 3 runs (12 atoms, 27 k-points, spin-polarised, cell with vacuum, 4 steps): 13 to 15 s each on 16 vCPUs (AMD EPYC), summing to 42 s.", "r²SCAN+rVV10 single point with band energies, 2 runs (12 atoms, 27 k-points, spin-polarised, cell with vacuum): 20 s (bands at 82 k-points) and 22 s (bands at 44 k-points) on 16 vCPUs (AMD EPYC).", "HSE06 single point with band energies, 3 runs (12 atoms, 10 k-points, spin-polarised, cell with vacuum): from 26 s (bands at 4 k-points) to 32 s (bands at 5 k-points) on 32 vCPUs (AMD EPYC), summing to 89 s.", "HSE06 single point with band energies, 3 runs (12 atoms, 36 k-points, spin-polarised): from 33 s (bands at 5 k-points) to 36 s (bands at 7 k-points) on 16 vCPUs (AMD EPYC), summing to 1.7 min.", "PBEsol+U single point, 12 runs (12 atoms, spin-polarised): from 5 s (12 k-points) to 18 s (6 k-points, cell with vacuum) on 4 vCPUs, summing to 2.2 min.", "PBEsol+U search for the lowest filling of the orbitals, 2 runs (12 atoms, spin-polarised, light settings): 5 s (12 k-points) and 8 s (6 k-points, cell with vacuum) on 4 vCPUs.", "Together these used 2.4 vCPU-hours."]}}